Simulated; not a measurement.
{"pair": "Ba–Pb", "atomic_numbers": [56, 82], "series": ["Short-range repulsion between Ba and another atom", "Short-range repulsion between Pb and another atom"], "about": "The energy of two neutral atoms as they're pushed together, over that of the separate atoms in the same method. It sets how an ion scatters and slows in plasma etching, sputtering and implantation. Each value is that of the lowest electronic state found with the nuclei at rest. A real collision can be too fast to stay in that state, and can eject electrons, and in a solid the neighbours change the last few eV.", "method": "All-electron calculations in PySCF, spin-unrestricted, with scalar relativity (spin-free X2C), Gaussian nuclei, density fitting and no spin–orbit coupling. The basis is Dyall's uncontracted all-electron triple-zeta one, to which we added even-tempered diffuse functions, and d and f functions in its gaps. It has no counterpoise correction. Of the functionals, r²SCAN is the main one, and only ωB97M-V has a term for dispersion.", "search": "At each distance r²SCAN searched the spins and the numbers of filled σ, π, δ and φ orbitals, in the like double-zeta basis, with real orbitals and the symmetry C2v. It moved one electron at a time, tried the neighbouring distances' configurations and orbitals, and tried opposite spins on the two atoms. The other methods ranked up to twelve of its configurations within 2 eV of its lowest, in that basis. Its own lowest few and each of theirs were then run in the triple-zeta basis, where each method gives its lowest. They all start from r²SCAN's orbitals, so they can miss a state that it puts higher or lacks, as where Hartree–Fock would part the two spins further, or slide into another of the same symmetry. No solution's stability was tested, so one may be a saddle point, and too high. For each free atom, up to eight within 2 eV were run in every method. A d-block atom was also run from every high-spin filling of its s and d orbitals, and of their hybrids. Under about 100 eV, Hartree–Fock then made a like search of its own for the pair, and gives the lower of its two results. MP2 and CCSD(T) weren't run on that search's states.", "correlated_methods": "CCSD(T) is unrestricted MP2 in the triple-zeta basis, plus the difference between CCSD(T) and MP2 in the double-zeta one, without its highest empty orbitals. For the pair it's the lowest over the configurations that are lowest in r²SCAN, ωB97M-V or MP2. A run with an amplitude over 0.6 has broken down, and isn't counted, for the pair or for an atom. CCSD(T) also needs the same Hartree–Fock determinant in both bases. So under 100 eV it isn't given where a jump in the difference between their MP2 correlation energies suggests otherwise, as at about 0.2% of points. MP2 and CCSD(T) correlate the outer 24 of the 138 electrons, and are given only at distances where a gap still lies between those and the rest. In MP2 tests of four heavy pairs that freeze shallow shells, that raised the repulsion by up to 4% at 20 to 110 eV, and by up to 16% at a few eV.", "formulas": "ZBL, Kr–C and Molière aren't calculations of this pair. They're the general screened Coulomb formulas that simulators of sputtering and implantation use, with the last two on Firsov's screening length, as in SDTrimSP's manual (Mutzke et al., report IPP 2019-02).", "numerical_checks": "A sample of 89 pairs was searched again, about twice as widely. Atoms with open d shells are the hardest to search, and there is one such atom in 39 of those pairs, and two in 14. At 24 test geometries of 12 pairs, a much finer grid, exact integrals on the same density, and dropping fewer nearly dependent functions each moved r²SCAN's repulsion by at most 0.004 eV, and at most 0.7%.", "lab_check": "This sort of pair hasn't been checked against measurements, which we have only for pairs of noble gases. Pairs of noble gases missed our check against 26 curves of 14 pairs, which were fitted to the scattering of fast beams between 1954 and 1974, and mostly come from one review (Leonas, Sov. Phys. Usp. 15, 266 (1973)). At the middles of those curves, from 0.4 to 78 eV, r²SCAN's closest approach is off by a mean 5.4% (the mark was 5%, the signed mean is +3.7% and the worst 13%), CCSD(T)'s by 5.4% and the ZBL formula's by 9.7%. In its changes between pairs, of a mean 0.61 Å, r²SCAN is off by 21% (the mark was a third), with the right sign in 219 of the 222 over 0.1 Å.", "doubts": ["All the methods lack spin–orbit coupling, which is strong in Pb. In rough tests of six pairs with W, Pt, Pb or Bi (smeared r²SCAN without spin, in the double-zeta basis), it raised the repulsion by 8 to 48% at 2 to 5 eV, and moved it by up to 5% near 35 eV, and by at most 0.6% over 200 eV. So the last few eV are probably too low, and the free atom's spin needn't be the real one's.", "Some of these results are doubtful; see the notes after them."], "free_atoms_in_r²SCAN": {"Ba": {"spin": 0, "highest_filled_level_eV": -3.21}, "Pb": {"spin": 2, "highest_filled_level_eV": -4.2}}, "energies_eV": [{"distance_Å": 0.4, "r²SCAN": 9525.5, "LDA": 9501.4, "PBE0": 9520.7, "ωB97M-V": 9525.7, "Hartree–Fock": 9543.3, "ZBL": 10617.6, "Kr–C": 9060.5, "Molière": 11089.4}, {"distance_Å": 0.45, "r²SCAN": 6707.5, "LDA": 6687.3, "PBE0": 6704.5, "ωB97M-V": 6708.9, "Hartree–Fock": 6726.2, "MP2": 6717.9, "CCSD(T)": 6720.1, "ZBL": 7457.0, "Kr–C": 6271.7, "Molière": 7968.1}, {"distance_Å": 0.5, "r²SCAN": 4880.1, "LDA": 4862.4, "PBE0": 4878.5, "ωB97M-V": 4882.7, "Hartree–Fock": 4901.9, "MP2": 4892.1, "CCSD(T)": 4895.1, "ZBL": 5358.2, "Kr–C": 4441.1, "Molière": 5810.1}, {"distance_Å": 0.6, "r²SCAN": 2709.4, "LDA": 2693.9, "PBE0": 2709.2, "ωB97M-V": 2713.1, "Hartree–Fock": 2737.1, "MP2": 2719.3, "CCSD(T)": 2725.7, "ZBL": 2916.5, "Kr–C": 2349.0, "Molière": 3188.1}, {"distance_Å": 0.7, "r²SCAN": 1579.0, "LDA": 1566.5, "PBE0": 1579.3, "ωB97M-V": 1582.5, "Hartree–Fock": 1603.6, "MP2": 1586.8, "CCSD(T)": 1591.0, "ZBL": 1673.9, "Kr–C": 1309.9, "Molière": 1802.1}, {"distance_Å": 0.8, "r²SCAN": 971.3, "LDA": 960.7, "PBE0": 971.3, "ωB97M-V": 974.1, "Hartree–Fock": 989.6, "MP2": 978.5, "CCSD(T)": 981.1, "ZBL": 999.7, "Kr–C": 758.1, "Molière": 1040.4}, {"distance_Å": 0.9, "r²SCAN": 611.6, "LDA": 603.6, "PBE0": 611.3, "ωB97M-V": 613.7, "Hartree–Fock": 625.7, "MP2": 617.5, "CCSD(T)": 619.3, "ZBL": 616.5, "Kr–C": 450.5, "Molière": 610.2}, {"distance_Å": 1.0, "r²SCAN": 390.4, "LDA": 384.1, "PBE0": 390.2, "ωB97M-V": 391.8, "Hartree–Fock": 401.7, "MP2": 394.4, "CCSD(T)": 395.8, "ZBL": 390.6, "Kr–C": 272.9, "Molière": 362.4}, {"distance_Å": 1.1, "r²SCAN": 254.0, "LDA": 249.2, "PBE0": 253.9, "ωB97M-V": 255.2, "Hartree–Fock": 262.7, "MP2": 257.1, "CCSD(T)": 258.1, "ZBL": 253.5, "Kr–C": 167.6, "Molière": 217.4}, {"distance_Å": 1.2, "r²SCAN": 169.5, "LDA": 165.7, "PBE0": 169.5, "ωB97M-V": 170.5, "Hartree–Fock": 176.3, "MP2": 171.7, "CCSD(T)": 172.6, "ZBL": 168.2, "Kr–C": 104.1, "Molière": 131.5}, {"distance_Å": 1.3, "r²SCAN": 115.6, "LDA": 112.5, "PBE0": 115.6, "ωB97M-V": 116.4, "Hartree–Fock": 121.2, "MP2": 117.1, "CCSD(T)": 118.0, "ZBL": 113.7, "Kr–C": 65.23, "Molière": 80.11}, {"distance_Å": 1.4, "r²SCAN": 80.04, "LDA": 77.46, "PBE0": 80.07, "ωB97M-V": 80.7, "Hartree–Fock": 84.85, "MP2": 81.12, "CCSD(T)": 81.92, "ZBL": 78.27, "Kr–C": 41.14, "Molière": 49.09}, {"distance_Å": 1.5, "r²SCAN": 55.83, "LDA": 53.63, "PBE0": 55.88, "ωB97M-V": 56.43, "Hartree–Fock": 60.14, "MP2": 56.66, "CCSD(T)": 57.43, "ZBL": 54.74, "Kr–C": 26.1, "Molière": 30.24}, {"distance_Å": 1.6, "r²SCAN": 38.98, "LDA": 37.1, "PBE0": 39.08, "ωB97M-V": 39.55, "Hartree–Fock": 42.95, "MP2": 39.69, "CCSD(T)": 40.42, "ZBL": 38.82, "Kr–C": 16.64, "Molière": 18.71}, {"distance_Å": 1.8, "r²SCAN": 18.68, "LDA": 17.29, "PBE0": 18.84, "ωB97M-V": 19.24, "Hartree–Fock": 22.16, "MP2": 19.29, "CCSD(T)": 19.9, "ZBL": 20.24, "Kr–C": 6.842, "Molière": 7.241}, {"distance_Å": 2.0, "r²SCAN": 8.433, "LDA": 7.379, "PBE0": 8.633, "ωB97M-V": 8.975, "Hartree–Fock": 11.51, "MP2": 8.979, "CCSD(T)": 9.482, "ZBL": 10.96, "Kr–C": 2.849, "Molière": 2.838}, {"distance_Å": 2.2, "r²SCAN": 3.31, "LDA": 2.496, "PBE0": 3.531, "ωB97M-V": 3.83, "Hartree–Fock": 6.048, "MP2": 3.824, "CCSD(T)": 4.215, "ZBL": 6.102, "Kr–C": 1.199, "Molière": 1.123}, {"distance_Å": 2.4, "r²SCAN": 0.863, "LDA": 0.22, "PBE0": 1.095, "ωB97M-V": 1.363, "Hartree–Fock": 3.245, "MP2": 1.372, "CCSD(T)": 1.648, "ZBL": 3.469, "Kr–C": 0.509, "Molière": 0.448}, {"distance_Å": 2.6, "r²SCAN": -0.497, "LDA": -0.813, "PBE0": -0.142, "ωB97M-V": 0.316, "Hartree–Fock": 1.112, "MP2": 0.306, "CCSD(T)": 0.519, "ZBL": 2.002, "Kr–C": 0.217, "Molière": 0.18}, {"distance_Å": 2.8, "r²SCAN": -1.175, "LDA": -1.429, "PBE0": -0.874, "ωB97M-V": -0.459, "Hartree–Fock": -0.158, "MP2": -0.531, "CCSD(T)": -0.427, "ZBL": 1.169, "Kr–C": 0.093, "Molière": 0.073}], "closest_approach": {"about": "The turning point of a head-on collision with that energy in the centre-of-mass frame, by interpolating each method's energies.", "values": [{"energy_eV": 1, "distance_Å": {"r²SCAN": 2.385, "LDA": 2.312, "PBE0": 2.412, "ωB97M-V": 2.457, "Hartree–Fock": 2.612, "MP2": 2.458, "CCSD(T)": 2.507, "ZBL": 2.859, "Kr–C": 2.242, "Molière": 2.225}, "formulas'_errors_in_%_of_r²SCAN's_distance": {"ZBL": 19.9, "Kr–C": -6.0, "Molière": -6.7}, "of_the_methods_but_Hartree–Fock": {"spread_in_%_of_r²SCAN's_distance": 8.1, "against_ZBL": "all stop the atoms closer together"}}, {"energy_eV": 3, "distance_Å": {"r²SCAN": 2.219, "LDA": 2.17, "PBE0": 2.233, "ωB97M-V": 2.252, "Hartree–Fock": 2.42, "MP2": 2.252, "CCSD(T)": 2.276, "ZBL": 2.452, "Kr–C": 1.988, "Molière": 1.988}, "formulas'_errors_in_%_of_r²SCAN's_distance": {"ZBL": 10.5, "Kr–C": -10.4, "Molière": -10.4}, "of_the_methods_but_Hartree–Fock": {"spread_in_%_of_r²SCAN's_distance": 4.8, "against_ZBL": "all stop the atoms closer together"}}, {"energy_eV": 10, "distance_Å": {"r²SCAN": 1.959, "LDA": 1.932, "PBE0": 1.964, "ωB97M-V": 1.973, "Hartree–Fock": 2.043, "MP2": 1.973, "CCSD(T)": 1.986, "ZBL": 2.031, "Kr–C": 1.714, "Molière": 1.732}, "formulas'_errors_in_%_of_r²SCAN's_distance": {"ZBL": 3.7, "Kr–C": -12.5, "Molière": -11.6}, "of_the_methods_but_Hartree–Fock": {"spread_in_%_of_r²SCAN's_distance": 2.8, "against_ZBL": "all stop the atoms closer together"}}, {"energy_eV": 30, "distance_Å": {"r²SCAN": 1.672, "LDA": 1.657, "PBE0": 1.673, "ωB97M-V": 1.677, "Hartree–Fock": 1.708, "MP2": 1.678, "CCSD(T)": 1.684, "ZBL": 1.678, "Kr–C": 1.469, "Molière": 1.502}, "formulas'_errors_in_%_of_r²SCAN's_distance": {"ZBL": 0.3, "Kr–C": -12.1, "Molière": -10.2}, "of_the_methods_but_Hartree–Fock": {"spread_in_%_of_r²SCAN's_distance": 1.7, "against_ZBL": "they disagree on the sign"}}, {"energy_eV": 100, "distance_Å": {"r²SCAN": 1.339, "LDA": 1.331, "PBE0": 1.339, "ωB97M-V": 1.341, "Hartree–Fock": 1.353, "MP2": 1.343, "CCSD(T)": 1.345, "ZBL": 1.334, "Kr–C": 1.209, "Molière": 1.255}, "formulas'_errors_in_%_of_r²SCAN's_distance": {"ZBL": -0.4, "Kr–C": -9.7, "Molière": -6.3}, "of_the_methods_but_Hartree–Fock": {"spread_in_%_of_r²SCAN's_distance": 1.0, "against_ZBL": "they disagree on the sign"}}, {"energy_eV": 300, "distance_Å": {"r²SCAN": 1.061, "LDA": 1.056, "PBE0": 1.061, "ωB97M-V": 1.062, "Hartree–Fock": 1.068, "MP2": 1.063, "CCSD(T)": 1.064, "ZBL": 1.06, "Kr–C": 0.981, "Molière": 1.037}, "formulas'_errors_in_%_of_r²SCAN's_distance": {"ZBL": 0.0, "Kr–C": -7.5, "Molière": -2.2}, "of_the_methods_but_Hartree–Fock": {"spread_in_%_of_r²SCAN's_distance": 0.7, "against_ZBL": "they disagree on the sign"}}, {"energy_eV": 1000, "distance_Å": {"r²SCAN": 0.794, "LDA": 0.792, "PBE0": 0.794, "ωB97M-V": 0.794, "Hartree–Fock": 0.798, "MP2": 0.795, "CCSD(T)": 0.796, "ZBL": 0.8, "Kr–C": 0.749, "Molière": 0.807}, "formulas'_errors_in_%_of_r²SCAN's_distance": {"ZBL": 0.8, "Kr–C": -5.7, "Molière": 1.7}, "of_the_methods_but_Hartree–Fock": {"spread_in_%_of_r²SCAN's_distance": 0.6, "against_ZBL": "all stop the atoms closer together"}}, {"energy_eV": 3000, "distance_Å": {"r²SCAN": 0.582, "LDA": 0.581, "PBE0": 0.582, "ωB97M-V": 0.582, "Hartree–Fock": 0.584, "MP2": 0.583, "CCSD(T)": 0.583, "ZBL": 0.595, "Kr–C": 0.56, "Molière": 0.61}, "formulas'_errors_in_%_of_r²SCAN's_distance": {"ZBL": 2.3, "Kr–C": -3.7, "Molière": 4.9}, "of_the_methods_but_Hartree–Fock": {"spread_in_%_of_r²SCAN's_distance": 0.3, "against_ZBL": "all stop the atoms closer together"}}]}, "momentum_transfer_cross_section": {"about": "The classical scattering integral of 1 − cos θ over the impact area, at that energy in the centre-of-mass frame, by our own quadrature. A calculated curve counts only where it's positive, so the pair's attraction is left out. The nuclear stopping is the energy that the moving atom loses to one at rest, integrated over the impact area, and so is that area times half its loss in a head-on collision. It's for the elements' mean masses, and leaves out electronic stopping.", "values": [{"energy_eV": 100, "area_Å²": {"r²SCAN": 6.51, "LDA": 6.43, "PBE0": 6.5, "ωB97M-V": 6.52, "Hartree–Fock": 6.66, "MP2": 6.53, "CCSD(T)": 6.56, "ZBL": 6.39, "Kr–C": 5.15, "Molière": 5.49}, "formulas'_errors_in_%_of_r²SCAN's_area": {"ZBL": -1.8, "Kr–C": -20.9, "Molière": -15.6}, "nuclear_stopping": {"Ba on Pb": {"energy_in_the_laboratory_eV": 166, "eV_Å²": {"r²SCAN": 519.0, "ZBL": 510.0}}, "Pb on Ba": {"energy_in_the_laboratory_eV": 251, "eV_Å²": {"r²SCAN": 783.0, "ZBL": 769.0}}}}, {"energy_eV": 300, "area_Å²": {"r²SCAN": 4.14, "LDA": 4.1, "PBE0": 4.14, "ωB97M-V": 4.14, "Hartree–Fock": 4.19, "MP2": 4.16, "CCSD(T)": 4.16, "ZBL": 4.1, "Kr–C": 3.47, "Molière": 3.83}, "formulas'_errors_in_%_of_r²SCAN's_area": {"ZBL": -0.9, "Kr–C": -16.1, "Molière": -7.5}, "nuclear_stopping": {"Ba on Pb": {"energy_in_the_laboratory_eV": 499, "eV_Å²": {"r²SCAN": 990.0, "ZBL": 981.0}}, "Pb on Ba": {"energy_in_the_laboratory_eV": 753, "eV_Å²": {"r²SCAN": 1490.0, "ZBL": 1480.0}}}}, {"energy_eV": 1000, "area_Å²": {"r²SCAN": 2.39, "LDA": 2.37, "PBE0": 2.38, "ωB97M-V": 2.39, "Hartree–Fock": 2.41, "MP2": 2.4, "CCSD(T)": 2.4, "ZBL": 2.39, "Kr–C": 2.09, "Molière": 2.4}, "formulas'_errors_in_%_of_r²SCAN's_area": {"ZBL": 0.4, "Kr–C": -12.4, "Molière": 0.5}, "nuclear_stopping": {"Ba on Pb": {"energy_in_the_laboratory_eV": 1663, "eV_Å²": {"r²SCAN": 1900.0, "ZBL": 1910.0}}, "Pb on Ba": {"energy_in_the_laboratory_eV": 2509, "eV_Å²": {"r²SCAN": 2870.0, "ZBL": 2880.0}}}}, {"energy_eV": 3000, "area_Å²": {"r²SCAN": 1.33, "LDA": 1.32, "PBE0": 1.33, "ωB97M-V": 1.33, "Hartree–Fock": 1.34, "MP2": 1.33, "CCSD(T)": 1.33, "ZBL": 1.37, "Kr–C": 1.21, "Molière": 1.43}, "formulas'_errors_in_%_of_r²SCAN's_area": {"ZBL": 3.3, "Kr–C": -8.7, "Molière": 7.9}, "nuclear_stopping": {"Ba on Pb": {"energy_in_the_laboratory_eV": 4988, "eV_Å²": {"r²SCAN": 3170.0, "ZBL": 3280.0}}, "Pb on Ba": {"energy_in_the_laboratory_eV": 7526, "eV_Å²": {"r²SCAN": 4790.0, "ZBL": 4940.0}}}}]}, "convergence_with_the_basis": [{"distance_Å": 0.6, "r²SCAN_eV": {"double_zeta": 2775.3, "triple_zeta": 2709.4, "quadruple_zeta": 2692.3}, "triple_over_quadruple_in_%": 0.6}, {"distance_Å": 1.1, "r²SCAN_eV": {"double_zeta": 261.5, "triple_zeta": 254.0, "quadruple_zeta": 252.6}, "triple_over_quadruple_in_%": 0.6}, {"distance_Å": 1.6, "r²SCAN_eV": {"double_zeta": 39.65, "triple_zeta": 38.98, "quadruple_zeta": 38.6}, "triple_over_quadruple_in_%": 1.0}, {"distance_Å": 2.2, "r²SCAN_eV": {"double_zeta": 3.484, "triple_zeta": 3.31, "quadruple_zeta": 3.237}, "triple_over_quadruple_in_%": 2.3}], "against_VASP": {"about": "How close VASP's PAW files can come. These are other runs than those above: r²SCAN without spin and with Fermi smearing of 0.3 eV, for the pair and its atoms, so that both codes treat spin and occupations alike. The values are free energies. VASP had its PBE-made files, a cubic box of 11 Å and the stated cutoff. Its error is against PySCF with all electrons, and includes those of its frozen cores, its overlapping spheres, its cutoff and its box, and that of PySCF's basis. The box's reached 3.5% in tests with Cs, at 3 eV. VASP's error is given as a percentage only where the all-electron repulsion is over 3 eV. A null is a run that didn't converge or finish, as VASP's may not where its spheres overlap far.", "values": [{"distance_Å": 1.1, "all_electrons_eV": 254.2, "VASP_eV": {"Ba_sv and Pb at 400 eV": 150.4, "Ba_sv and Pb_d at 400 eV": 273.2, "Ba_sv_GW and Pb_sv_GW at 900 eV": 258.6}, "error_in_%": {"Ba_sv and Pb at 400 eV": -40.8, "Ba_sv and Pb_d at 400 eV": 7.5, "Ba_sv_GW and Pb_sv_GW at 900 eV": 1.7}}, {"distance_Å": 1.2, "all_electrons_eV": 169.7, "VASP_eV": {"Ba_sv and Pb at 400 eV": 117.8, "Ba_sv and Pb_d at 400 eV": 197.1, "Ba_sv_GW and Pb_sv_GW at 900 eV": 176.5}, "error_in_%": {"Ba_sv and Pb at 400 eV": -30.6, "Ba_sv and Pb_d at 400 eV": 16.1, "Ba_sv_GW and Pb_sv_GW at 900 eV": 4.0}}, {"distance_Å": 1.3, "all_electrons_eV": 115.8, "VASP_eV": {"Ba_sv and Pb at 400 eV": 92.84, "Ba_sv and Pb_d at 400 eV": 141.0, "Ba_sv_GW and Pb_sv_GW at 900 eV": 120.6}, "error_in_%": {"Ba_sv and Pb at 400 eV": -19.8, "Ba_sv and Pb_d at 400 eV": 21.8, "Ba_sv_GW and Pb_sv_GW at 900 eV": 4.1}}, {"distance_Å": 1.4, "all_electrons_eV": 80.23, "VASP_eV": {"Ba_sv and Pb at 400 eV": 73.23, "Ba_sv and Pb_d at 400 eV": 99.34, "Ba_sv_GW and Pb_sv_GW at 900 eV": 82.79}, "error_in_%": {"Ba_sv and Pb at 400 eV": -8.7, "Ba_sv and Pb_d at 400 eV": 23.8, "Ba_sv_GW and Pb_sv_GW at 900 eV": 3.2}}, {"distance_Å": 1.5, "all_electrons_eV": 56.01, "VASP_eV": {"Ba_sv and Pb at 400 eV": 57.13, "Ba_sv and Pb_d at 400 eV": 68.9, "Ba_sv_GW and Pb_sv_GW at 900 eV": 57.24}, "error_in_%": {"Ba_sv and Pb at 400 eV": 2.0, "Ba_sv and Pb_d at 400 eV": 23.0, "Ba_sv_GW and Pb_sv_GW at 900 eV": 2.2}}, {"distance_Å": 1.6, "all_electrons_eV": 39.16, "VASP_eV": {"Ba_sv and Pb at 400 eV": 43.46, "Ba_sv and Pb_d at 400 eV": 47.16, "Ba_sv_GW and Pb_sv_GW at 900 eV": 39.74}, "error_in_%": {"Ba_sv and Pb at 400 eV": 11.0, "Ba_sv and Pb_d at 400 eV": 20.4, "Ba_sv_GW and Pb_sv_GW at 900 eV": 1.5}}, {"distance_Å": 1.8, "all_electrons_eV": 18.84, "VASP_eV": {"Ba_sv and Pb at 400 eV": 22.81, "Ba_sv and Pb_d at 400 eV": 21.58, "Ba_sv_GW and Pb_sv_GW at 900 eV": 19.01}, "error_in_%": {"Ba_sv and Pb at 400 eV": 21.1, "Ba_sv and Pb_d at 400 eV": 14.5, "Ba_sv_GW and Pb_sv_GW at 900 eV": 0.9}}, {"distance_Å": 2.0, "all_electrons_eV": 8.56, "VASP_eV": {"Ba_sv and Pb at 400 eV": 10.65, "Ba_sv and Pb_d at 400 eV": 9.602, "Ba_sv_GW and Pb_sv_GW at 900 eV": 8.647}, "error_in_%": {"Ba_sv and Pb at 400 eV": 24.4, "Ba_sv and Pb_d at 400 eV": 12.2, "Ba_sv_GW and Pb_sv_GW at 900 eV": 1.0}}, {"distance_Å": 2.2, "all_electrons_eV": 3.359, "VASP_eV": {"Ba_sv and Pb at 400 eV": 4.337, "Ba_sv and Pb_d at 400 eV": 3.887, "Ba_sv_GW and Pb_sv_GW at 900 eV": 3.44}, "error_in_%": {"Ba_sv and Pb at 400 eV": 29.1, "Ba_sv and Pb_d at 400 eV": 15.7, "Ba_sv_GW and Pb_sv_GW at 900 eV": 2.4}}, {"distance_Å": 2.4, "all_electrons_eV": 0.739, "VASP_eV": {"Ba_sv and Pb at 400 eV": 1.229, "Ba_sv and Pb_d at 400 eV": 1.071, "Ba_sv_GW and Pb_sv_GW at 900 eV": 0.84}}]}, "notes_on_the_results": {"doubts": ["At 0.7 Å a coupled-cluster amplitude is over 0.25, so one determinant describes the pair poorly, and MP2 and CCSD(T) are less sure there."]}, "run_times": ["a free atom's levels in PySCF, in r²SCAN and then Hartree–Fock, to choose its frozen core, 2 runs (1 atoms): 6 to 9 s each on 16 vCPUs (AMD EPYC).", "all-electron runs of a free atom in PySCF: a search of its configurations in r²SCAN, and then LDA, PBE0, ωB97M-V, Hartree–Fock, MP2 and CCSD(T), 2 runs (1 atoms): 84 to 113 s each on 16 vCPUs (AMD EPYC).", "all-electron runs of the pair at each distance in PySCF: a search of its configurations in r²SCAN, and then LDA, PBE0, ωB97M-V, Hartree–Fock, MP2 and CCSD(T) (2 atoms): 12,954 s on 32 vCPUs (AMD EPYC).", "a search of the pair's configurations, in all-electron Hartree–Fock in PySCF (2 atoms): 6,274 s on 32 vCPUs (AMD EPYC).", "all-electron r²SCAN single points without spin in PySCF, of the pair and its atoms (2 atoms): 513 s on 16 vCPUs (AMD EPYC)."]}